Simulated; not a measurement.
{"formula": "SiS2", "space_group": "Ibam", "property": "lattice thermal conductivity", "of": {"temperature_K": 300}, "method": {"name": "the phonons' Boltzmann equation with three-phonon, four-phonon and isotope scattering, and wave-like tunnelling between branches, on forces from r²SCAN+rVV10", "program": "The DFT code, phono3py 4.13 and FourPhonon 1.3, with our own scripts for the force constants", "known_error": "In our test of r²SCAN+rVV10 near 300 K on 14 crystals of layers or chains, and none of molecules, it was typically a factor of 1.4 from the measured value, and mostly too high."}, "notes": ["The conductivity is a mean over directions, for the perfect lattice as it is at 0 K, whether or not that survives to this temperature.", "The force constants were fitted to the forces in 156 randomly displaced supercells, with Born charges found by perturbation theory with r²SCAN.", "Across weak bonds the value is the least sure: in three layered crystals, other random supercells moved it by 11 to 24%, and the ratio of the best direction to the worst by up to 37%.", "The strongest bonds set the cubic forces' share, which says little of a loosely held atom.", "The carriers' medians are weighted by the heat that each mode carries, and that of the free path needn't be the product of the other two. These medians follow whichever modes still carry the heat, so more scattering can raise them.", "The carriers' speed along a direction is only its part that way, and the figures that name no direction are of the mean.", "Branches are counted from the lowest at each wavevector.", "The phonons' mesh has 2,366 wavevectors, and a listed mode's share of the heat is that of all its equivalent wavevectors together. The modes nearest Γ also stand for the longer waves that the mesh misses, so their shares, and those of the lowest frequencies, depend on the mesh. The four-phonon rates are sampled at random, so the lifetime and share of a mode that is scattered mostly that way can be far off.", "Tunnelling between branches is in the conductivity, and is left out of the shares of the heat and of the medians.", "The grains' walls are taken to scatter every phonon. The values by axis within one grain include tunnelling.", "Wavevectors q are in the reciprocal axes of the conventional cell.", "The remaining notes are on the crystal's structure and ground state.", "The crystal lies 7 meV per atom above another structure of this formula, one from the Materials Project in space group P2_1/c, whose strongest bonds, judged by their lengths, form layers.", "A real form can lie above another if it is made at high pressure or temperature. DFT can also misrank two forms, as r²SCAN puts rutile above anatase, and hcp Co above bcc.", "The gap in r²SCAN+rVV10 is typically 20 to 30% too narrow, by our tests."], "caution": "The crystal's structure or ground state is in some doubt; see the notes after the results.", "structure": {"cell": {"a": 5.535, "b": 9.546, "c": 5.524}, "sites": [["Si", "4a", 0, 0, 0.25], ["S", "8j", 0.211, 0.1184, 0]], "relaxed_in": "r²SCAN+rVV10", "starting_structure": "a calculated one from the Alexandria database"}, "values": {"conductivity_W_per_m_K": 13, "conductivity_by_axis_W_per_m_K": {"a": 1.1, "b": 1.2, "c": 36}, "isotopically_pure_conductivity_W_per_m_K": 13, "conductivity_in_100_nm_grains_W_per_m_K": 9.4, "conductivity_by_axis_within_one_100_nm_grain_W_per_m_K": {"a": 0.94, "b": 1.1, "c": 26}, "frequency_below_which_heat_is_carried_in_100_nm_grains_cm-1": {"50%": 146, "90%": 339}, "percent_of_heat_by_the_lowest_three_branches_in_100_nm_grains": 25, "lattice_thermal_diffusivity_mm2_per_s": 9.2, "isochoric_heat_capacity_MJ_per_m3_K": 1.38, "heat_carriers": {"median_free_path_nm": 29, "median_speed_km_per_s": 6.6, "median_lifetime_ps": 4.9, "percent_of_heat_capacity_that_carries_half_the_heat": 3.8}, "heat_carriers_along_the_best_direction": {"median_speed_km_per_s": 6.7, "median_lifetime_ps": 4.9, "percent_of_heat_capacity_that_carries_half_the_heat": 3.3}, "heat_carriers_along_the_worst_direction": {"median_speed_km_per_s": 1.4, "median_lifetime_ps": 5.3, "percent_of_heat_capacity_that_carries_half_the_heat": 1.2}, "frequency_below_which_heat_is_carried_cm-1": {"50%": 145, "90%": 324}, "percent_of_heat_by_frequency_cm-1": {"0 to 50": 24, "50 to 100": 10, "100 to 150": 23, "150 to 200": 14, "200 to 250": 11, "250 to 300": 6, "300 to 350": 5, "350 to 400": 1, "400 to 450": 0, "450 to 500": 2, "over 500": 4}, "percent_of_heat_by_branch": {"1": 4, "2": 10, "3": 16, "4": 11, "5": 1, "6": 3, "7 to 18": 55}, "modes_that_carry_the_most_heat": [{"branch": 3, "at": "q = (1/13, 1/7, 1/13)", "equivalent_wavevectors": 8, "frequency_cm-1": 38, "speed_km_per_s": 7.9, "lifetime_ps": 31, "percent_of_heat": 2.2}, {"branch": 3, "at": "q = (1/13, 0, 1/13)", "equivalent_wavevectors": 4, "frequency_cm-1": 38, "speed_km_per_s": 8.1, "lifetime_ps": 48, "percent_of_heat": 2.0}, {"branch": 3, "at": "q = (0, 0, 1/13)", "equivalent_wavevectors": 2, "frequency_cm-1": 38, "speed_km_per_s": 8.1, "lifetime_ps": 60, "percent_of_heat": 1.4}, {"branch": 3, "at": "q = (2/13, 1/7, 1/13)", "equivalent_wavevectors": 8, "frequency_cm-1": 39, "speed_km_per_s": 7.6, "lifetime_ps": 21, "percent_of_heat": 1.2}, {"branch": 3, "at": "q = (2/13, 0, 1/13)", "equivalent_wavevectors": 4, "frequency_cm-1": 38, "speed_km_per_s": 7.9, "lifetime_ps": 30, "percent_of_heat": 1.0}, {"branch": 3, "at": "q = (0, 1/7, 1/13)", "equivalent_wavevectors": 4, "frequency_cm-1": 38, "speed_km_per_s": 7.9, "lifetime_ps": 22, "percent_of_heat": 0.9}, {"branch": 3, "at": "q = (1/13, 2/7, 1/13)", "equivalent_wavevectors": 8, "frequency_cm-1": 40, "speed_km_per_s": 7.1, "lifetime_ps": 15, "percent_of_heat": 0.7}, {"branch": 3, "at": "q = (3/13, 0, 1/13)", "equivalent_wavevectors": 4, "frequency_cm-1": 39, "speed_km_per_s": 7.7, "lifetime_ps": 20, "percent_of_heat": 0.5}], "heat_capacity_weighted_anharmonic_linewidth_percent_of_frequency": 1.8, "cubic_forces_at_classical_thermal_displacements_percent_of_harmonic": 15, "four_phonon_percent_of_heat_carrying_phonons_scattering": 20, "tunnelling_percent_of_conductivity": 1}, "ground_state": {"method": "r²SCAN+rVV10", "program": "dft", "energy_above_hull_meV_per_atom": 7, "magnetic_order": "none"}, "notes_on_the_results": {"notes": ["The conductivity would be 40% higher without four-phonon scattering, and 7% lower in the relaxation-time approximation.", "Our own correction for the longest sound waves, which phono3py's mesh samples poorly, gives 3% of the conductivity.", "By the fitted force constants, the lowest optical mode at Γ is 80 cm⁻¹, with 100% of its kinetic energy on S; and the lowest mode of the waves that double the cell, at q = (1/2, 1/2, 0), is 25 cm⁻¹, moving the atoms mostly along c, with 69% of its kinetic energy on S and 31% on Si. Under 40 cm⁻¹ the fit can be off by tens of cm⁻¹, and can hide a weak instability. A mode can be low because its atoms are heavy, so these shares needn't show which atom is held most loosely.", "A separate calculation of its harmonic spectrum, by frozen waves, found no imaginary mode at its own wavevectors.", "The remaining notes are on the crystal's structure and ground state.", "The crystal's relaxation moved far from the starting structure."]}, "run_times": {"this_property": ["Drawing of randomly displaced supercells: 1 s on 4 vCPUs (AMD EPYC).", "r²SCAN+rVV10 single point, 72 runs: from 4 s to 9 s (both of those: 30 atoms, 12 k-points) on 16 vCPUs (AMD EPYC), summing to 7.4 min.", "r²SCAN+rVV10 single point, 88 runs: from 8 s (18 atoms, 12 k-points) to 16 s (30 atoms, 2×2×2 k-mesh) on 4 vCPUs (AMD EPYC), summing to 17 min.", "r²SCAN DFPT permittivity and Born charges with their ground state (6 atoms, 72 k-points, further k-points of its own for the field's response): 14 s on 4 vCPUs (AMD EPYC).", "phono3py and FourPhonon, phonon Boltzmann transport with three-phonon scattering and randomly sampled four-phonon processes, after a fit of force constants to given forces (6 atoms, 2,366 three-phonon q-points): 6.4 min on 16 vCPUs (AMD EPYC).", "Together these used 4.8 vCPU-hours."]}}